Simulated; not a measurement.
{"formula": "PbRe2O8", "space_group": "P31m", "property": "electronic permittivity and Born charges", "method": {"name": "HSE06 perturbation theory, with the ions held, on the structure from r²SCAN", "program": "dft", "known_error": "In our tests of HSE06 on 19 crystals without moments, the electronic permittivity was typically 2% from the measured one, and at worst 35% too low."}, "notes": ["The indices and the reflectance, at normal incidence, hold well below the gap and above the vibrations, and the polarisability is by Clausius and Mossotti's relation. A single permittivity is a mean over directions, and the single index and the reflectance follow from the mean electronic permittivity. The principal indices are listed lowest first, and the birefringence is their spread.", "Tensors have x along a and y in the plane of a and b, and a Born tensor is that of the atom at its site's listed position, with a row for each direction of the field. An element's sites are numbered in the structure's order.", "The structure's stability wasn't tested in HSE06.", "The values leave out spin–orbit coupling.", "The remaining notes are on the crystal's structure and ground state.", "The gap in r²SCAN is typically 20 to 30% too narrow, by our tests.", "With spin–orbit coupling a gap in r²SCAN is usually too narrow, so it needn't be nearer the real one than the gap without."], "caution": "The crystal's structure or ground state is in some doubt; see the notes after the results.", "structure": {"cell": {"a": 11.362, "c": 4.65}, "sites": [["Pb", "1a", 0, 0, 0], ["Pb", "2b", "1/3", "2/3", 0.4539], ["Re", "3c", 0.2882, 0, 0.4886], ["Re", "3c", 0.6206, 0, 0.9864], ["O", "3c", 0.1426, 0, 0.6037], ["O", "3c", 0.2864, 0, 0.1209], ["O", "3c", 0.6154, 0, 0.6188], ["O", "3c", 0.7669, 0, 0.0894], ["O", "6d", 0.1446, 0.4335, 0.6031], ["O", "6d", 0.1473, 0.6235, 0.1018]], "relaxed_in": "r²SCAN", "starting_structure": "a calculated one from the Materials Project"}, "values": {"electronic_permittivity": 3.51, "refractive_index": 1.87, "principal_refractive_indices": [1.809, 1.906, 1.906], "birefringence": 0.096, "reflectance_below_the_gap": 0.092, "electronic_polarisability_Å3_per_formula_unit": 18.9, "electronic_permittivity_tensor": [[3.63, 0, 0], [0, 3.63, 0], [0, 0, 3.27]], "born_charges_e": [{"site": "Pb1", "mean": 4.02, "tensor": [[4.3, 0, 0], [0, 4.3, 0], [0, 0, 3.45]]}, {"site": "Pb2", "mean": 4.02, "tensor": [[4.69, 0.3, 0], [-0.3, 4.69, 0], [0, 0, 2.67]]}, {"site": "Re1", "mean": 4.06, "tensor": [[4.14, 0, 0.3], [0, 4.0, 0], [-0.01, 0, 4.04]]}, {"site": "Re2", "mean": 4.07, "tensor": [[3.98, 0, 0.08], [0, 4.04, 0], [-0.11, 0, 4.18]]}, {"site": "O1", "mean": -1.77, "tensor": [[-3.29, 0, 1.3], [0, -0.61, 0], [0.92, 0, -1.4]]}, {"site": "O2", "mean": -1.13, "tensor": [[-0.5, 0, -0.19], [0, -0.4, 0], [-0.11, 0, -2.5]]}, {"site": "O3", "mean": -1.2, "tensor": [[-0.47, 0, -0.11], [0, -0.49, 0], [-0.1, 0, -2.65]]}, {"site": "O4", "mean": -1.48, "tensor": [[-3.24, 0, -0.51], [0, -0.49, 0], [-0.29, 0, -0.71]]}, {"site": "O5", "mean": -1.6, "tensor": [[-1.11, -1.21, -0.22], [-1.24, -2.92, -0.34], [-0.16, -0.2, -0.76]]}, {"site": "O6", "mean": -1.68, "tensor": [[-3.27, -0.2, -1.25], [-0.14, -0.6, -0.08], [-0.9, -0.05, -1.19]]}]}, "ground_state": {"method": "r²SCAN", "program": "dft", "energy_above_hull_meV_per_atom": 0, "magnetic_order": "none"}, "notes_on_the_results": {"notes": ["The remaining notes are on the crystal's structure and ground state.", "The ground state's band edges weren't searched for again with spin–orbit coupling, so its gap with that may be too wide."]}, "run_times": {"this_property": ["HSE06 single point (33 atoms, 6 k-points): 46 s on 16 vCPUs (Intel Xeon).", "HSE06 DFPT permittivity and Born charges with their ground state (33 atoms, 6 k-points, further k-points of its own for the field's response): 3.4 min on 16 vCPUs (Intel Xeon).", "Together these used 67 vCPU-minutes."]}}